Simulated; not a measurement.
{"series": "Core levels of the products of the adsorption of single atoms on amorphous SiO₂ with 4.1 Si–CH₃ per nm²", "what_changes": "the element", "about": "These values are gathered from the members' own records, and the series may have further members that aren't given here. A pair of members is compared in the methods that have both. The methods disagree on it if two put it in opposite orders, each by more than any stated margin, and it's otherwise too close to tell if one is within that margin. Signs are counted likewise. A percentage is null where the mean size is within the margin. Agreement between methods doesn't show that they're right.", "quantities": [{"quantity": "shift from the substrate's own line, of a surface atom that the species has changed, in eV", "methods_and_checks": ["Plane-wave PAW DFT in VASP 6.6.1, as the difference of total energies with and without a core hole, corrected on a surface for the hole's periodic images. Each functional takes the same structure, which r²SCAN+rVV10 in our DFT code relaxed, mostly from a learned potential's proposal. Each element's binding energies are tied to one measured line, so the functionals' agreement on their size shows little, and it's their changes between members that test them. The runs have a frozen core, and on our test molecules r²SCAN's 2p shifts of Al, Si, P and S were on average 6 to 7% larger than all-electron PySCF's, by up to 0.6 eV, and some metals' were off by as large a share or more. A small shift whose initial- and final-state parts nearly cancel can be off by a larger one. A member with unlike atoms of an element gives the sort that its note names. Unless the quantity names an element, that atom can be of another element from one member to the next, as the one that binds comes first. Outside metals each face has its own zero, its vacuum level, so a change of binding energy between faces includes that of their potentials, and spectra wouldn't show it as it stands. Members can differ in their site and coverage, and their own records have the known errors."], "members": [{"member": "H", "note": "2p3/2 of surface Si bonded to 2 O and C; its sort is unchecked against measurements", "r²SCAN": -1.21, "HSE06": -1.17, "PBEsol": -1.07}, {"member": "N", "note": "2p3/2 of surface Si bonded to 3 O, and to N of the species; its sort is unchecked against measurements", "r²SCAN": -0.4, "HSE06": -0.37, "PBEsol": -0.35}, {"member": "O", "note": "2p3/2 of surface Si bonded to 2 O and C, and to O of the species; its sort is unchecked against measurements", "r²SCAN": -1.0, "HSE06": -0.99, "PBEsol": -0.91}, {"member": "F", "note": "2p3/2 of surface Si bonded to 3 O, and to F of the species; its sort is unchecked against measurements", "r²SCAN": 0.43, "HSE06": 0.45, "PBEsol": 0.42}, {"member": "Cl", "note": "2p3/2 of surface Si bonded to 2 O and C, and to Cl of the species; its sort is unchecked against measurements", "r²SCAN": -0.53, "HSE06": -0.52, "PBEsol": -0.47}], "agreement": {"margin": 0.1, "all methods": {"on_each_member's_sign": {"agree": 5, "disagree": 0}, "on_each_pair's_order": {"agree": 10, "disagree": 0}}, "HSE06 against r²SCAN": {"on_each_member's_sign": {"agree": 5, "disagree": 0}, "on_each_pair's_order": {"agree": 10, "disagree": 0}, "mean_difference": 0.022, "mean_absolute_difference_as_percent_of_the_mean_size": 3.1, "mean_absolute_difference_in_changes_between_members_as_percent_of_their_mean_size": 2.1}, "PBEsol against r²SCAN": {"on_each_member's_sign": {"agree": 5, "disagree": 0}, "on_each_pair's_order": {"agree": 10, "disagree": 0}, "mean_difference": 0.066, "mean_absolute_difference_as_percent_of_the_mean_size": 9.8, "mean_absolute_difference_in_changes_between_members_as_percent_of_their_mean_size": 8.8}}}]}